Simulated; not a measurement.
{"formula": "C13H14N2O2S", "space_group": "P2_1", "property": "orbital make-up of the electronic states", "method": {"name": "r²SCAN+rVV10, with Löwdin's projections of the states", "program": "our DFT code", "known_error": "In our tests on 61 crystals, our DFT code and VASP agreed within 0.05 eV on a centre and 1 point on a share nine times in ten, but another choice of orbitals often changes a share by 10 to 60% of itself, and typically moves a centre by 0.1 eV, or by 0.3 for an early metal's d and 0.7 for a metal's p."}, "notes": ["Our DFT code projects the states on free atoms' orbitals, made orthogonal by Löwdin's method, and our own script averages over energy, so counts and shares are approximate.", "A shell's centre is the mean energy of the middle 80% of its filled states, over all its element's atoms, and its marks are the means around their 10% and 90% points. Its count includes its share of the bonds, so a formally empty shell has one too.", "Energies are from the valence-band top, and states are counted down to −12 eV. A shell may have gaps between its marks, so its centre is a mean and needn't be a level. Weight in a distant band can pull a mark far out, and the centre too.", "The shares of the highest filled and the lowest empty state are means over any states that are degenerate with them. Those within 0.3 eV can differ, since a flatter band nearby can outweigh that state.", "The rest of the states lies in shells that aren't named, such as most elements' outer s, or in no orbital, as between the atoms.", "The remaining notes are on the crystal's structure and ground state.", "In a crystal of molecules, the gap in r²SCAN+rVV10 was typically 35 to 45% narrower than by G₀W₀ in our tests."], "caution": "Some of these results are doubtful; see the notes after them.", "structure": {"cell": {"a": 8.119, "b": 5.537, "c": 13.65, "beta": 102.09}, "sites": [["C", "2a", 0.0031, 0.0138, 0.3169], ["C", "2a", 0.0175, 0.2343, 0.3667], ["C", "2a", 0.0734, 0.0946, 0.1273], ["C", "2a", 0.1006, 0.7934, 0.577], ["C", "2a", 0.1281, 0.3549, 0.6784], ["C", "2a", 0.1568, 1, 0.0484], ["C", "2a", 0.2324, 0.6368, 0.5701], ["C", "2a", 0.2444, 0.417, 0.6214], ["C", "2a", 0.2529, 0.1377, 0.0029], ["C", "2a", 0.3595, 0.7054, 0.51], ["C", "2a", 0.4071, 0.8214, 0.8222], ["C", "2a", 0.4382, 0.1891, 0.884], ["C", "2a", 0.4896, 0.0423, 0.815], ["H", "2a", 0.0629, 0.5647, 0.8892], ["H", "2a", 0.0903, 0.9642, 0.5376], ["H", "2a", 0.0967, 0.2864, 0.1436], ["H", "2a", 0.1184, 0.3578, 0.3606], ["H", "2a", 0.1375, 0.1849, 0.7184], ["H", "2a", 0.138, 0.8114, 0.0283], ["H", "2a", 0.2787, 0.3263, 0.0217], ["H", "2a", 0.3361, 0.8859, 0.4785], ["H", "2a", 0.3476, 0.2948, 0.6179], ["H", "2a", 0.3572, 0.5804, 0.4476], ["H", "2a", 0.4143, 0.6581, 0.7802], ["H", "2a", 0.4238, 0.586, 0.2323], ["H", "2a", 0.4864, 0.6981, 0.5567], ["H", "2a", 0.4663, 0.374, 0.906], ["O", "2a", 0.1336, 0.6794, 0.2229], ["O", "2a", 0.3135, 0.032, 0.2891], ["N", "2a", 0.312, 0.8281, 0.8906], ["N", "2a", 0.3318, 0.0563, 0.9278], ["S", "2a", 0.1494, 0.9364, 0.2432]], "relaxed_in": "r²SCAN+rVV10", "starting_structure": "a measured one from the Crystallography Open Database"}, "values": {"filled_shells": {"C 2p": {"electrons_per_atom": 2.9, "centre_eV": -4.73, "lower_mark_eV": -9.2, "upper_mark_eV": -1.0}, "H 1s": {"electrons_per_atom": 0.7, "centre_eV": -5.76, "lower_mark_eV": -9.7, "upper_mark_eV": -3.3}, "O 2p": {"electrons_per_atom": 4.8, "centre_eV": -3.42, "lower_mark_eV": -6.9, "upper_mark_eV": -1.8}, "N 2p": {"electrons_per_atom": 3.2, "centre_eV": -4.65, "lower_mark_eV": -10.1, "upper_mark_eV": -0.8}, "S 3p": {"electrons_per_atom": 1.6, "centre_eV": -6.85, "lower_mark_eV": -9.3, "upper_mark_eV": -4.3}}, "shares_within_0.3_eV_of_the_valence_band_top_percent": {"C 2p": 73, "N 2p": 19, "O 2p": 3, "H 1s": 2, "S 3p": 1, "the rest": 2}, "shares_within_0.3_eV_of_the_conduction_band_bottom_percent": {"C 2p": 78, "N 2p": 5, "S 3p": 4, "H 1s": 3, "O 2p": 2, "the rest": 8}, "shares_of_the_highest_filled_state_percent": {"C 2p": 74, "N 2p": 19, "O 2p": 3, "H 1s": 2, "S 3p": 1, "the rest": 2}, "shares_of_the_lowest_empty_state_percent": {"C 2p": 76, "N 2p": 8, "H 1s": 3, "S 3p": 3, "O 2p": 1, "the rest": 8}}, "ground_state": {"method": "r²SCAN+rVV10", "program": "our DFT code", "energy_above_hull_meV_per_atom": 246, "magnetic_order": "none"}, "notes_on_the_results": {"notes": ["What a shell has below the lowest energy that is counted, as in the 2s bands of N, O and F, is left out, so its count can be short. That limit may run through a band here, so the marks and centres of N 2p may depend on it.", "The remaining notes are on the crystal's structure and ground state.", "Its volume ends 8% smaller than in the measured structure from which it began. The calculation leaves out thermal and zero-point expansion."]}, "run_times": {"this_property": ["Our DFT code, r²SCAN+rVV10 single point with density of states (64 atoms, 60 k-points, 350-point k-mesh for the density of states): 5.4 min on 16 vCPUs (AMD EPYC)."]}}